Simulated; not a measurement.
{"series": "Capture at the levels of Al_Hf–Sn_Hf in monoclinic HfO₂", "what_changes": "the charge", "about": "These values are gathered from the members' own records, and the series may have further members that aren't given here. A pair of members is compared in the methods that have both. The methods disagree on it if two put it in opposite orders, each by more than any stated margin, and it's otherwise too close to tell if one is within that margin. Signs are counted likewise. A percentage is null where the mean size is within the margin. Agreement between methods doesn't show that they're right.", "quantities": [{"quantity": "the level above the valence band, in eV", "methods_and_checks": ["DFT, in supercells of 120 to 224 sites, with the screened hybrid HSE06, r²SCAN with 1/ε∞ of exact exchange (DD-r²SCAN), the middle-range hybrid HISS and plain r²SCAN. Each has its own band edges and its own curves, along the line between the two charges' minima. A small v is a vacancy. HSE06's levels passed their lab check, missing 55 measured ones, mostly in Si, Ge and GaN, by 0.13 eV on average (10% of the gap), while HISS's and r²SCAN's failed it. HSE06's differences within a host missed by 0.14 eV, nearly their own mean size, its only three in oxides were about 0.4 eV too shallow, and no gate oxide or silicon nitride was checked."], "members": [{"member": "(0/-1)", "note": "Its own record has further notes. The search for starts, in HSE06 or r²SCAN, met a state well under its own lowest Al_Hf–Sn_Hf(0), at this charge or another, in which the host had rearranged further or another defect had formed. That state wasn't taken as a start.", "HSE06": 0.86, "DD-r²SCAN": 1.38, "HISS": 1.45, "r²SCAN": 0.2}, {"member": "(-1/-2)", "note": "-2 is never the stable charge.", "HSE06": 4.72, "DD-r²SCAN": 5.27, "HISS": 5.48, "r²SCAN": 3.94}, {"member": "(-2/-3)", "note": "-2 is never the stable charge.", "HSE06": 4.27, "DD-r²SCAN": 4.81, "HISS": 4.96, "r²SCAN": 3.56}], "agreement": {"margin": 0.03, "all methods": {"on_each_member's_sign": {"disagree": 0}, "on_each_pair's_order": {"disagree": 0}}, "DD-r²SCAN against HSE06": {"on_each_member's_sign": {"disagree": 0}, "on_each_pair's_order": {"disagree": 0}, "mean_difference": 0.537, "mean_absolute_difference_as_percent_of_the_mean_size": 16.3, "mean_absolute_difference_in_changes_between_members_as_percent_of_their_mean_size": 0.8}, "HISS against HSE06": {"on_each_member's_sign": {"disagree": 0}, "on_each_pair's_order": {"disagree": 0}, "mean_difference": 0.68, "mean_absolute_difference_as_percent_of_the_mean_size": 20.7, "mean_absolute_difference_in_changes_between_members_as_percent_of_their_mean_size": 4.4}, "r²SCAN against HSE06": {"on_each_member's_sign": {"disagree": 0}, "on_each_pair's_order": {"disagree": 0}, "mean_difference": -0.717, "mean_absolute_difference_as_percent_of_the_mean_size": 21.8, "mean_absolute_difference_in_changes_between_members_as_percent_of_their_mean_size": 3.1}}}, {"quantity": "the mean of the two charges' relaxation energies, in eV", "methods_and_checks": ["DFT, in supercells of 120 to 224 sites, with the screened hybrid HSE06, r²SCAN with 1/ε∞ of exact exchange (DD-r²SCAN), the middle-range hybrid HISS and plain r²SCAN. Each has its own band edges and its own curves, along the line between the two charges' minima. A small v is a vacancy. These missed their lab check: 20 in HSE06, mostly in GaN, were too large by 0.17 eV on average (53% of their mean), as an offset and not a factor, though changes within a host were good to 28%."], "members": [{"member": "(0/-1)", "note": "Its own record has further notes. HSE06's, DD-r²SCAN's and r²SCAN's rest on an extended curve.", "HSE06": 1.26, "DD-r²SCAN": 1.43, "HISS": 1.56}, {"member": "(-1/-2)", "note": "-2 is never the stable charge. HSE06's, DD-r²SCAN's, HISS's and r²SCAN's rest on an extended curve.", "HSE06": 1.32, "DD-r²SCAN": 1.42, "HISS": 1.52, "r²SCAN": 1.16}, {"member": "(-2/-3)", "note": "-2 is never the stable charge.", "HSE06": 1.17, "DD-r²SCAN": 1.23, "HISS": 1.29, "r²SCAN": 1.07}]}, {"quantity": "the classical barrier to capturing an electron, in eV, where the level is in the gap and the curves give one under 2.5", "methods_and_checks": ["DFT, in supercells of 120 to 224 sites, with the screened hybrid HSE06, r²SCAN with 1/ε∞ of exact exchange (DD-r²SCAN), the middle-range hybrid HISS and plain r²SCAN. Each has its own band edges and its own curves, along the line between the two charges' minima. A small v is a vacancy. These missed their lab check: half of 16 in HSE06 were 0.12 to 2.3 eV where the measured activation energy is under 0.09, so a high one doesn't show that the real capture is slow."], "members": [{"member": "(0/-1)", "note": "Its own record has further notes. HSE06's is over 2.5."}, {"member": "(-1/-2)", "note": "-2 is never the stable charge. HSE06's, DD-r²SCAN's, HISS's and r²SCAN's rest on an extended curve.", "HSE06": 0.01, "DD-r²SCAN": 0.0, "HISS": 0.02, "r²SCAN": 0.05}, {"member": "(-2/-3)", "note": "-2 is never the stable charge.", "HSE06": 0.02, "DD-r²SCAN": 0.08, "HISS": 0.02, "r²SCAN": 0.0}], "agreement": {"margin": 0.03, "all methods": {"on_each_member's_sign": {"agree": 0, "disagree": 0}, "on_each_pair's_order": {"agree": 0}}, "DD-r²SCAN against HSE06": {"on_each_member's_sign": {"agree": 0, "disagree": 0}, "on_each_pair's_order": {"agree": 0, "disagree": 0}, "mean_difference": 0.025, "mean_absolute_difference_as_percent_of_the_mean_size": null, "mean_absolute_difference_in_changes_between_members_as_percent_of_their_mean_size": null}, "HISS against HSE06": {"on_each_member's_sign": {"agree": 0, "disagree": 0}, "on_each_pair's_order": {"agree": 0, "disagree": 0}, "mean_difference": 0.005, "mean_absolute_difference_as_percent_of_the_mean_size": null, "mean_absolute_difference_in_changes_between_members_as_percent_of_their_mean_size": null}, "r²SCAN against HSE06": {"on_each_member's_sign": {"agree": 0, "disagree": 0}, "on_each_pair's_order": {"agree": 0, "disagree": 0}, "mean_difference": 0.01, "mean_absolute_difference_as_percent_of_the_mean_size": null, "mean_absolute_difference_in_changes_between_members_as_percent_of_their_mean_size": null}}}, {"quantity": "the classical barrier to capturing a hole, in eV, where the level is in the gap and the curves give one under 2.5", "methods_and_checks": ["DFT, in supercells of 120 to 224 sites, with the screened hybrid HSE06, r²SCAN with 1/ε∞ of exact exchange (DD-r²SCAN), the middle-range hybrid HISS and plain r²SCAN. Each has its own band edges and its own curves, along the line between the two charges' minima. A small v is a vacancy. These missed their lab check: half of 16 in HSE06 were 0.12 to 2.3 eV where the measured activation energy is under 0.09, so a high one doesn't show that the real capture is slow."], "members": [{"member": "(0/-1)", "note": "Its own record has further notes. HSE06's, DD-r²SCAN's, HISS's and r²SCAN's rest on an extended curve.", "HSE06": 0.02, "DD-r²SCAN": 0.0, "HISS": 0.0}, {"member": "(-1/-2)", "note": "-2 is never the stable charge. HSE06's is over 2.5."}, {"member": "(-2/-3)", "note": "-2 is never the stable charge. HSE06's is over 2.5."}]}]}